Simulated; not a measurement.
{"formula": "Sb3Te", "space_group": "R-3m", "property": "electric field gradients and quadrupole couplings", "method": {"name": "r²SCAN+rVV10", "program": "dft", "known_error": "In our tests on 74 crystals, 83 quadrupole couplings of various elements lay typically 10% from the measured ones, and within 25% four times in five, though small ones can be far off."}, "notes": ["The gradients are for atoms at rest. Vzz is the tensor's principal value of largest size. A coupling is the size of eQVzz/h, for the isotope's tabulated quadrupole moment Q (Stone, IAEA, INDC(NDS)-0833, 2021). A site's number counts its element's sites in the structure's order.", "Spin–orbit coupling is left out, which can move the gradients at and beside Sb and Te. In our tests it moved some heavy elements' by next to nothing, and Bi's in Bi₂Se₃ by over half."], "caution": "Some of these results are doubtful; see the notes after them.", "values": {"sites": {"Sb1": {"Vzz_1e21_V_per_m2": -0.5, "asymmetry": 0.0, "Vzz_axis": "along c", "isotope": "121Sb", "quadrupole_coupling_size_MHz": 6.52, "highest_NQR_line_MHz": 1.95}, "Sb2": {"Vzz_1e21_V_per_m2": 1.2, "asymmetry": 0.0, "Vzz_axis": "along c", "isotope": "121Sb", "quadrupole_coupling_size_MHz": 15.8, "highest_NQR_line_MHz": 4.75}, "Te": {"Vzz_1e21_V_per_m2": 2.88, "asymmetry": 0.0}}}, "structure": {"cell": {"a": 4.377, "c": 21.591}, "sites": [["Sb", "3a", 0, 0, 0], ["Sb", "6c", 0, 0, 0.2534], ["Te", "3b", 0, 0, 0.5]], "relaxed_in": "r²SCAN+rVV10", "starting_structure": "a calculated one from the Alexandria database"}, "ground_state": {"method": "r²SCAN+rVV10", "program": "dft", "energy_above_hull_meV_per_atom": 83, "magnetic_order": "none"}, "notes_on_the_results": {"notes": ["At Sb1, a coarser mesh of k-points changes the gradient by 8%.", "By Löwdin's projections, Sb1's p orbital along the axis of Vzz holds 1.10 electrons, and the two across it 1.09 each on average; Sb2's p orbital along the axis of Vzz holds 1.02 electrons, and the two across it 1.03 each on average. These counts move charge from anions to cations, so they compare only between sites with like neighbours, and to about 0.03 electron. In our tests an imbalance of under 0.2 electron followed the gradient poorly.", "At Te, a coarser mesh of k-points may change the gradient by up to a quarter, or by 0.04 × 10²¹ V/m² where it is small."]}, "run_times": {"this_property": ["r²SCAN+rVV10 single point with electric field gradients, 2 runs (4 atoms): 9 s (4,000 k-points) and 16 s (8,788 k-points) on 16 vCPUs (AMD EPYC).", "r²SCAN+rVV10 single point (4 atoms, 2,048 k-points): 25 s on 4 vCPUs (AMD EPYC).", "Together these used 8.3 vCPU-minutes."]}}